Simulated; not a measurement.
{"formula": "La3Ru2Ga3", "space_group": "C2/m", "property": "electric field gradients and quadrupole couplings", "method": {"name": "r²SCAN", "program": "dft", "known_error": "In our tests on 74 crystals, 83 quadrupole couplings of various elements lay typically 10% from the measured ones, and within 25% four times in five, though small ones can be far off."}, "notes": ["The gradients are for atoms at rest. Vzz is the tensor's principal value of largest size. A coupling is the size of eQVzz/h, for the isotope's tabulated quadrupole moment Q (Stone, IAEA, INDC(NDS)-0833, 2021). A site's number counts its element's sites in the structure's order."], "caution": "Some of these results are doubtful; see the notes after them.", "structure": {"cell": {"a": 16.152, "b": 4.598, "c": 5.099, "beta": 97.88}, "sites": [["La", "2a", 0, 0, 0], ["La", "4i", 0.1622, 0, 0.5634], ["Ru", "4i", 0.2071, 0, 0.0851], ["Ga", "2d", 0, 0.5, 0.5], ["Ga", "4i", 0.3578, 0, 0.949]], "relaxed_in": "r²SCAN", "starting_structure": "a calculated one from the Open Quantum Materials Database"}, "values": {"sites": {"La1": {"Vzz_1e21_V_per_m2": 10.6, "asymmetry": 0.4, "isotope": "139La", "quadrupole_coupling_size_MHz": 52.6, "highest_NQR_line_MHz": 11.1}, "La2": {"Vzz_1e21_V_per_m2": 15.0, "asymmetry": 0.19, "isotope": "139La", "quadrupole_coupling_size_MHz": 74.5, "highest_NQR_line_MHz": 15.9}, "Ru": {"Vzz_1e21_V_per_m2": 17.9, "asymmetry": 0.71, "isotope": "101Ru", "quadrupole_coupling_size_MHz": 199, "highest_NQR_line_MHz": 55.2}, "Ga1": {"Vzz_1e21_V_per_m2": -6.36, "asymmetry": 0.55, "Vzz_axis": "along b", "isotope": "69Ga", "quadrupole_coupling_size_MHz": 26.3, "highest_NQR_line_MHz": 13.8}, "Ga2": {"Vzz_1e21_V_per_m2": -11.9, "asymmetry": 0.91, "Vzz_axis": "along b", "isotope": "69Ga", "quadrupole_coupling_size_MHz": 49.0, "highest_NQR_line_MHz": 27.7}}}, "ground_state": {"method": "r²SCAN", "program": "dft", "energy_above_hull_meV_per_atom": 67, "magnetic_order": "none"}, "notes_on_the_results": {"notes": ["By Löwdin's projections, Ga1's p orbital along the axis of Vzz holds 0.84 electrons, and the two across it 0.67 each on average; Ga2's p orbital along the axis of Vzz holds 0.82 electrons, and the two across it 0.66 each on average. These counts move charge from anions to cations, so they compare only between sites with like neighbours, and to about 0.03 electron. In our tests an imbalance of under 0.2 electron followed the gradient poorly.", "At La1, La2 and Ru, a coarser mesh of k-points may change the gradient by up to a quarter, or by 0.04 × 10²¹ V/m² where it is small.", "Where the asymmetry is near 1, Vzz's sign and axis say little."]}, "run_times": {"this_property": ["r²SCAN single point with electric field gradients, 2 runs (8 atoms): 15 s (1,080 k-points) and 39 s (2,250 k-points) on 16 vCPUs (AMD EPYC).", "r²SCAN single point (8 atoms, 540 k-points): 17 s on 16 vCPUs (AMD EPYC).", "Together these used 19 vCPU-minutes."]}}